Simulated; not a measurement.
{"formula": "Mo3AlB4", "space_group": "Pmmm", "property": "optical response and colour of a metal", "method": {"name": "r²SCAN", "program": "dft", "known_error": "In our tests on 21 metals, its reflectance near 633 nm missed the measured one by 4 percentage points in the median, but by 19 to 28 in copper, TiN and AuAl₂, and in an earlier test by 38 in VN."}, "notes": ["The spectrum is that of independent particles, without local fields or spin–orbit coupling. The free electrons' damping isn't calculated, but taken as 0.1 eV. The transitions between bands are smeared by 0.1 eV, and their lifetimes, which would smooth peaks and dips, are left out.", "A reflectance is a flat surface's at normal incidence, and the colour is that of its mirror reflection in daylight. They and ε are means over polarisations. The film is free-standing and has that mean ε, and the sunlight is AM1.5G. The sphere is far smaller than the wavelength, and a value for a range is a mean over photon energy.", "The lowest plasmon is taken as the first energy at which ε₁ rises through zero with an ε₂ under 2, or under 5 if that zero is sharp. The strongest peak of energy loss can lie far higher. Over 8 eV ε₁ often grazes zero, so the plasmon can be many eV wide, and another zero could have counted. Its energy hasn't been tested against measurement."], "values": {"unscreened_plasma_energy_of_free_electrons_eV": 4.59, "least_unscreened_plasma_energy_over_polarisations_eV": 2.76, "polarisation_of_plasmon_and_onset": "along b", "lowest_plasmon_eV": 23.69, "interband_onset_eV": null, "reflectance_percent": {"450 nm": 54, "550 nm": 54, "633 nm": 55, "650 nm": 54}, "permittivity_at_633_nm": {"ε1": 8.9, "ε2": 27}, "interband_ε2": {"0.5 eV": 27, "0.75 eV": 21, "1 eV": 19, "1.25 eV": 24, "1.5 eV": 24, "2 eV": 27, "3 eV": 17, "5 eV": 12}, "colour_CIELAB": {"L*": 79, "a*": 0, "b*": 0, "C*": 0}, "sunlight_absorbed_by_an_opaque_piece_percent": 44, "daylight_through_a_10_nm_film_percent": 17, "width_of_hyperbolic_range_eV": 0.0, "absorption_of_a_small_sphere_in_water_um2_per_um3": {"400 to 700 nm": 11, "700 to 1350 nm": 4.6}, "mean_interband_ε2_from_800_to_2500_nm": 22}, "structure": {"cell": {"a": 3.078, "b": 3.155, "c": 8.364}, "sites": [["Mo", "1a", 0, 0, 0], ["Mo", "2s", 0.5, 0, 0.3024], ["Al", "1g", 0, 0.5, 0.5], ["B", "2r", 0, 0.5, 0.2222], ["B", "2t", 0.5, 0.5, 0.108]], "relaxed_in": "r²SCAN", "starting_structure": "a calculated one from the Open Quantum Materials Database"}, "ground_state": {"method": "r²SCAN", "program": "dft", "energy_above_hull_meV_per_atom": 38, "magnetic_order": "none"}, "notes_on_the_results": {"notes": ["The free electrons' plasma energy is 4.59 eV (4.8 along a, 5.7 along b and 2.8 along c). The plasmon is given for light polarised along b, where the crystal conducts best. That polarisation's ε₁ first rises through zero at 1.39 eV, but with an ε₂ of 20 that is too damped to count as a plasmon. The lowest zero that is sharp, or has little loss, is the plasmon at 23.69 eV.", "Up to 8 eV, the mean ε₂ of the transitions between bands has a local peak of 27 at 1.9 eV. For light polarised along b, the ε₂ of the transitions between bands is already over 1 at 0.3 eV, the lowest energy that is looked at, so no onset is given. A clear window, in which it stays under 1 just above the plasmon, is looked for only where the plasmon lies under 5 eV.", "At 633 nm, depending on the polarisation, it reflects 55% along a, 54% along b and 56% along c, a contrast of 2 points.", "The absorption of a small sphere of it in water has no strong, clear peak between 0.5 and 5 eV, but rises to 37 μm² per μm³ by 5 eV. The sphere's plasmon needs ε₁ near −3.5 and a small ε₂.", "From 2.93 eV to 4.34 eV, ε₁ is negative for one polarisation and positive for another, and that is the widest of several such stretches. But to count as hyperbolic it has to be larger in size than ε₂ in both, and no such range is 0.05 eV wide. Within that stretch it comes nearest at 3.57 eV, where ε is 2.1 + 13i along a, −0.52 + 16i along b and −1.7 + 11i along c."]}, "run_times": {"this_property": ["r²SCAN single point with independent-particle optics (8 atoms, 726 k-points, 363-point k-mesh for the optics, 73 bands, k·p interpolation between the k-points): 41 s on 4 vCPUs (AMD EPYC)."]}}